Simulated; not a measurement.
{"formula": "Y2IrCu", "space_group": "P2_1/m", "property": "electric field gradients and quadrupole couplings", "method": {"name": "r²SCAN", "program": "dft", "known_error": "These runs use's own PAW data, which differ from the ground state's."}, "notes": ["The gradients are for atoms at rest. Vzz is the tensor's principal value of largest size. A coupling is the size of eQVzz/h, for the isotope's tabulated quadrupole moment Q (Stone, IAEA, INDC(NDS)-0833, 2021). A site's number counts its element's sites in the structure's order.", "Spin–orbit coupling is left out, which can move the gradients at and beside Ir. In our tests it moved some heavy elements' by next to nothing, and Bi's in Bi₂Se₃ by over half."], "caution": "Some of these results are doubtful; see the notes after them.", "values": {"sites": {"Y1": {"Vzz_1e21_V_per_m2": 1.99, "asymmetry": 0.88}, "Y2": {"Vzz_1e21_V_per_m2": 2.68, "asymmetry": 0.83}, "Ir": {"Vzz_1e21_V_per_m2": 12.8, "asymmetry": 0.03, "Vzz_axis": "at 87° to its shortest bond (to Cu)", "isotope": "191Ir", "quadrupole_coupling_size_MHz": 253, "highest_NQR_line_MHz": 127}, "Cu": {"Vzz_1e21_V_per_m2": -3.84, "asymmetry": 0.97, "isotope": "63Cu", "quadrupole_coupling_size_MHz": 20.4, "highest_NQR_line_MHz": 11.7}}}, "structure": {"cell": {"a": 5.594, "b": 4.244, "c": 7.728, "beta": 110.58}, "sites": [["Y", "2e", 0.2159, 0.25, 0.4372], ["Y", "2e", 0.2256, 0.25, 0.9239], ["Ir", "2e", 0.6461, 0.25, 0.2841], ["Cu", "2e", 0.6518, 0.25, 0.7887]], "relaxed_in": "r²SCAN", "starting_structure": "a calculated one from the Alexandria database"}, "ground_state": {"method": "r²SCAN", "program": "dft", "energy_above_hull_meV_per_atom": 0, "magnetic_order": "none"}, "notes_on_the_results": {"notes": ["By Löwdin's projections in the DFT code, Ir's d orbitals hold 8.26 electrons, and dxy + dx²−y² − (dxz + dyz)/2 − dz² is −0.02, with z along the axis of Vzz. These counts move charge from anions to cations, so they compare only between sites with like neighbours, and to about 0.03 electron. A positive imbalance makes Vzz more positive, but uneven p orbitals, which aren't counted, often outweigh it.", "The gradient at Ir is less sure than the known error says.", "At Y1, Y2 and Cu, a coarser mesh of k-points may change the gradient by up to a quarter, or by 0.04 × 10²¹ V/m² where it is small.", "Where the asymmetry is near 1, Vzz's sign and axis say little.", "The remaining notes are on the crystal's structure and ground state.", "Learned potentials relaxed some other structures of this formula and put them higher, and DFT didn't calculate them, so one may still be lower."]}, "run_times": {"this_property": ["r²SCAN single point with electric field gradients (8 atoms, 2,288 k-points): 87 s on 16 vCPUs (Intel Xeon).", "r²SCAN single point with electric field gradients on a coarser k-mesh as a check (8 atoms, 1,056 k-points): 66 s on 4 vCPUs (Intel Xeon).", "r²SCAN single point (8 atoms, 560 k-points): 18 s on 16 vCPUs (AMD EPYC).", "Together these used 32 vCPU-minutes."]}}